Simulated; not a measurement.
{"formula": "Co2As2O5", "space_group": "P-1", "property": "orbital make-up of the electronic states", "method": {"name": "r²SCAN+U (U = 2.3 eV on Co), with Löwdin's projections of the states", "program": "our DFT code", "known_error": "In our tests on eleven compounds of Cr to Ni, VASP's U, which acts on other orbitals than our DFT code's, gave the d states 1 to 9 points more of the valence edge, in one made the lowest empty state another band's, and moved the d states' centre up by up to 0.4 eV and the anion's p down by up to 0.6 in the five where those were compared, while another choice of orbitals often changes a share by 10 to 60% of itself."}, "notes": ["Our DFT code projects the states on free atoms' orbitals, made orthogonal by Löwdin's method, and our own script averages over energy, so counts and shares are approximate.", "A shell's centre is the mean energy of the middle 80% of its filled states, over all its element's atoms, and its marks are the means around their 10% and 90% points. Its count includes its share of the bonds, so a formally empty shell has one too.", "What a shell has below the lowest energy that is counted, as in the 2s bands of N, O and F, is left out, so its count can be short.", "Energies are from the valence-band top, and states are counted down to −12 eV, or −17 for As 4s. A shell may have gaps between its marks, so its centre is a mean and needn't be a level. Weight in a distant band can pull a mark far out, and the centre too.", "The U lowers the filled states of the shell that it acts on and raises the empty ones, so these figures depend on its size.", "The shares of the highest filled and the lowest empty state are means over any states that are degenerate with them. Those within 0.3 eV can differ, since a flatter band nearby can outweigh that state.", "The rest of the states lies in shells that aren't named, such as most elements' outer s, or in no orbital, as between the atoms. Most metals' empty p shells aren't projected on, so their neighbours' counts and shares take in part of that weight.", "The remaining notes are on the crystal's structure and ground state.", "In our tests on oxides, the gap in r²SCAN with a U missed measured ones by 0.5 eV on average, and was about as often too wide as too narrow.", "r²SCAN+U can choose the wrong magnetic order, or give one to a crystal that really has none."], "caution": "The crystal's structure or ground state is in some doubt; see the notes after the results.", "structure": {"cell": {"a": 6.265, "b": 9.307, "c": 9.311, "alpha": 65.97, "beta": 78.62, "gamma": 81.98}, "sites": [["Co", "2i", 0.1023, 0.1567, 0.4135], ["Co", "2i", 0.1755, 0.5428, 0.734], ["Co", "2i", 0.3584, 0.3681, 0.0579], ["Co", "2i", 0.4021, 0.8458, 0.6089], ["As", "2i", 0.1131, 0.7476, 0.9642], ["As", "2i", 0.2373, 0.1696, 0.7208], ["As", "2i", 0.2732, 0.9874, 0.2251], ["As", "2i", 0.2851, 0.4908, 0.3906], ["O", "2i", 0.0887, 0.3873, 0.3678], ["O", "2i", 0.1161, 0.7574, 0.7667], ["O", "2i", 0.1267, 0.358, 0.9433], ["O", "2i", 0.1901, 0.9067, 0.4366], ["O", "2i", 0.2749, 0.3781, 0.6086], ["O", "2i", 0.3218, 0.5941, 0.0252], ["O", "2i", 0.3225, 0.0916, 0.571], ["O", "2i", 0.3749, 0.156, 0.2351], ["O", "2i", 0.4778, 0.6106, 0.6671], ["O", "2i", 0.4827, 0.1259, 0.8047]], "relaxed_in": "r²SCAN+U (U = 2.3 eV on Co)", "starting_structure": "a calculated one from the Materials Project"}, "values": {"filled_shells": {"Co 3d": {"electrons_per_atom": 7.2, "centre_eV": -2.93, "lower_mark_eV": -5.7, "upper_mark_eV": -0.7}, "As 4s": {"electrons_per_atom": 1.3, "centre_eV": -7.34, "lower_mark_eV": -11.4, "upper_mark_eV": -1.1}, "As 4p": {"electrons_per_atom": 1.7, "centre_eV": -4.29, "lower_mark_eV": -6.9, "upper_mark_eV": -0.9}, "O 2p": {"electrons_per_atom": 5.1, "centre_eV": -3.87, "lower_mark_eV": -7.4, "upper_mark_eV": -1.2}}, "shares_within_0.3_eV_of_the_valence_band_top_percent": {"O 2p": 49, "Co 3d": 26, "As 4p": 12, "As 4s": 9, "the rest": 3}, "shares_within_0.3_eV_of_the_conduction_band_bottom_percent": {"Co 3d": 90, "As 4p": 4, "O 2p": 3, "the rest": 3}, "shares_of_the_highest_filled_state_percent": {"O 2p": 46, "Co 3d": 31, "As 4p": 11, "As 4s": 8, "the rest": 3}, "shares_of_the_lowest_empty_state_percent": {"Co 3d": 88, "As 4p": 6, "O 2p": 3, "the rest": 3}, "other_spins_edge_below_the_valence_band_top_eV": 0.07, "other_spins_edge_above_the_conduction_band_bottom_eV": 0.26, "top_and_bottom_have_opposite_spins": false}, "ground_state": {"method": "r²SCAN+U", "program": "our DFT code", "energy_above_hull_meV_per_atom": 0, "magnetic_order": "ferrimagnetic", "kind_of_order_is_decided_in_this_method": false}, "notes_on_the_results": {"notes": ["The remaining notes are on the crystal's structure and ground state.", "The magnetic order is undecided, since the lowest states are too close to rank with confidence.", "The gap depends on the order: in r²SCAN+U and on the same k-points, another state, with opposed spins and no net moment, has a gap that is 0.12 eV wider.", "The electrons with a U may settle in several states, and this is the lowest that a search found in this cell."]}, "run_times": {"this_property": ["Our DFT code, r²SCAN+U single point with density of states (36 atoms, 36 k-points, 441-point k-mesh for the density of states, spin-polarised): 5.7 min on 16 vCPUs (AMD EPYC)."]}}